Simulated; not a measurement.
{"step": "O–H → H on another O, sought towards the channel's middle, in a cell of charge +1", "site": "one of the stack's own O atoms", "place": "6.7 Å into the amorphous In₃GaZn₂O₈ from interface 2, amorphous In₃GaZn₂O₈ over amorphous Al₂O₃", "stack": "amorphous Al₂O₃ on amorphous In₃GaZn₂O₈", "series": ["a proton's hop in amorphous In₃GaZn₂O₈, towards the channel's middle, in a stack of amorphous Al₂O₃ on amorphous In₃GaZn₂O₈, by its depth at interface 2, amorphous In₃GaZn₂O₈ over amorphous Al₂O₃"], "model": "The clean cell has 270 atoms and is 11.0 × 11.0 Å in the plane. It repeats 15 Å of amorphous In₃GaZn₂O₈ and 12 Å of amorphous Al₂O₃, with no vacuum. The periodic stack has 15 Å of amorphous In₃GaZn₂O₈ and 12 Å of amorphous Al₂O₃, with two abrupt interfaces and no hydrogen. Both glasses were melted and quenched together, with walls to keep their cations from mixing, on the learned potential NEP89, and then annealed on the learned potential PET-MAD, while a restraint kept the layers from polarising along the normal. This one was chosen from 8 that r²SCAN relaxed, by their energies, gaps, built-in fields and odd coordinations. It was quenched as InGaZnO₄, and In then replaced half of the Ga, evenly in depth and on the sites with more neighbours. r²SCAN aged it by keeping whichever of 882 local disturbances lowered it, and relaxed its atoms and its period at a fixed area. The glass rearranged on that replacement, with atoms moving by up to 2.1 Å, so a site may have other neighbours than in the InGaZnO₄ stack. It is one model of many possible local structures.", "method": "Plane-wave PAW DFT in our DFT code, with waves that fade out about a cutoff of 510 eV and end at 561, the one k-point (¼, ¼, ¼) and 0.01 eV of Gaussian smearing. A model of springs sketched routes for this step, with its possible partners and the sides from which they meet. A learned potential followed those, and proposed 4 routes. The meta-GGA r²SCAN took a single point at each one's top, and relaxed the ends of each, with all atoms free in a fixed lattice. It ran a climbing-image nudged elastic band of five inner images on 1 of them. The screened hybrid HSE06 then relaxed that route's ends and band again. The values in the double range-separated hybrid HISS are single points on HSE06's structures. A charge's periodic images are removed by this study's own solution of Komsa and Pasquarello's model for layered dielectrics. A band edge is the bulk's in the same functional, lined up by the potential in its layer. Every functional's start, top and end were solved with a search for lower electronic states. This is one step at one site of one model, and another mechanism can be lower. The energies have no vibrations, tunnelling or temperature.", "known_errors": "Against 10 measured activation energies of H₂'s reaction with dangling bonds and of the H's loss, with zero-point terms, HSE06 was 0.35 eV off on average (16% of their size). That missed our marks, but beat predicting no change between like cases. The others' mean misses were: HISS 0.36 eV (17%), r²SCAN 0.39 eV (18%). At the Si and Ge of a channel, its barriers counted from H₂ in the gas were on average 0.33 eV too low (21%), and its energies to free an H atom 0.48 eV too high (18%). Some of the measured barriers count from H₂ dissolved in the oxide, which could move that first error by 0.1 eV (6%) either way. Those are all in Si, SiGe, SiC or SiO₂, and no other material's, passivant's or step's energy was checked. In 162 cases drawn at random, a wider search from another seed found a top over 0.1 eV lower in r²SCAN for 11, by up to 1.05 eV (65% of its barrier). In 124 cases, VASP's r²SCAN barrier on the same structures differed by 0.01 eV on average (0.9%).", "conventions": "The reaction energy is the end's less the start's. Each is this route's own local minimum, with the reactants or the products side by side, and their lowest form can lie well under it. Atoms keep their numbers in the clean stack, but for added ones and the site's own H, which follow those, and z runs across the layers. Each near atom is given in one periodic image, so a bond may cross the cell's edge. An IAO charge is an atom's charge in our DFT code's intrinsic atomic orbitals. This thin cell's gap is wider than the bulk's, so it can hold a carrier on atoms that it would leave in a thick layer.", "bonds_in_HSE06": {"broken": ["In38–O224", "O75–H271"], "formed": ["O224–H271"]}, "barrier_eV": {"HSE06": 0.18, "HISS": 0.23, "r²SCAN": 0.16}, "reverse_barrier_eV": {"HSE06": 0.23, "HISS": 0.31, "r²SCAN": 0.2}, "reaction_energy_eV": {"HSE06": -0.05, "HISS": -0.09, "r²SCAN": -0.04}, "agreement_of_the_functionals": {"spread_of_the_barrier": "0.07 eV, or 39% of HSE06's barrier", "all_give_the_reaction_energy_one_sign": true}, "paths": {"HSE06": {"distance_along_it_angstrom": [0.0, 0.28, 0.55, 0.84, 1.09, 1.3, 1.56], "uncorrected_energy_eV": [0.0, 0.01, 0.07, 0.19, 0.04, -0.03, -0.05], "lengths_angstrom": {"In38–O224": [2.32, 2.4, 2.65, 2.89, 2.94, 2.92, 2.97], "O75–H271": [0.98, 0.99, 1.02, 1.18, 1.48, 1.68, 1.77], "O224–H271": [1.85, 1.79, 1.6, 1.26, 1.04, 1.0, 0.99]}}, "r²SCAN": {"distance_along_it_angstrom": [0.0, 0.23, 0.48, 0.71, 0.96, 1.19, 1.42], "uncorrected_energy_eV": [0.0, 0.02, 0.08, 0.16, 0.03, -0.03, -0.04], "lengths_angstrom": {"In38–O224": [2.34, 2.49, 2.73, 2.9, 2.96, 2.96, 3.01], "O75–H271": [0.99, 1.0, 1.04, 1.19, 1.48, 1.69, 1.77], "O224–H271": [1.83, 1.74, 1.54, 1.26, 1.05, 1.0, 0.99]}}}, "hydrogen's_vibrations_in_r²SCAN": {"moving_atoms_with_all_others_held": ["H271"], "harmonic_modes_per_cm": {"start": [919, 1114, 3128], "top": ["725i", 1309, 1524], "end": [728, 1206, 3103]}, "zero_point_energy_to_add_eV": {"barrier": {"H": -0.144, "D": -0.102}, "reverse_barrier": {"H": -0.137, "D": -0.097}, "reaction_energy": {"H": -0.008, "D": -0.005}}}, "rates": {"about": "Estimates as (kT/h) exp(−barrier/kT), with any zero-point term above, and with no entropy or tunnelling. They are for atoms that already lie as at that end, so the supply of a reactant isn't in them. A barrier under 0.15 eV has none, nor has a path with no top between its ends, or an end that is held or that lies over a dip. The isotope ratio is from the harmonic partition functions of the modes above. An error of 0.1 eV is a factor of 18 at 125 °C, and of 6 at 400 °C.", "reverse at 125 °C": {"log10_per_second": {"HISS": 10.7}, "rate_over_that_with_D_for_every_moving_H": 3.5}, "reverse at 400 °C": {"log10_per_second": {"HISS": 11.9}, "rate_over_that_with_D_for_every_moving_H": 2.2}}, "electrons_in_HSE06": {"gap of amorphous In₃GaZn₂O₈, eV": 2.26, "start": {"iao_charges": {"H271": 0.34, "O75": -0.73, "O224": -1.1}}, "top": {"iao_charges": {"H271": 0.33, "O75": -0.77, "O224": -1.06}}, "end": {"iao_charges": {"H271": 0.34, "O75": -0.83, "O224": -0.98}}}, "ends_in_HSE06": {"start": [{"atom": "H271", "bonds_angstrom": {"O75": 0.983}}, {"atom": "O75", "bonds_angstrom": {"H271": 0.983, "In36": 2.094, "In17": 2.215, "In33": 2.436}, "bond_angles_degrees": [92.0, 96.1, 99.4, 101.5, 123.3, 135.0]}, {"atom": "O224", "bonds_angstrom": {"Zn50": 1.932, "Zn56": 2.044, "In6": 2.275, "In38": 2.321}, "bond_angles_degrees": [85.8, 91.5, 91.5, 104.4, 133.3, 133.9]}], "end": [{"atom": "H271", "bonds_angstrom": {"O224": 0.985}}, {"atom": "O75", "bonds_angstrom": {"In36": 2.048, "In17": 2.09, "In33": 2.194}, "bond_angles_degrees": [101.9, 123.2, 134.5]}, {"atom": "O224", "bonds_angstrom": {"H271": 0.985, "Zn50": 2.051, "Zn56": 2.067, "In6": 2.431}, "bond_angles_degrees": [80.2, 86.0, 92.3, 118.2, 133.8, 135.2]}]}, "near_atoms_in_HSE06_angstrom": {"start": {"H271": [0.05, -0.15, -0.22], "O75": [0.55, -0.85, -0.7], "O224": [-0.49, 1.27, 0.85], "Zn50": [-1.48, 1.33, -0.82], "Zn56": [1.5, 1.13, 1.29], "In36": [1.07, -2.06, 0.93], "O243": [-0.38, 0.7, -2.39], "In33": [1.72, 0.8, -2.06], "In17": [-0.91, -1.45, -2.25], "O258": [-2.98, 0.29, 0.04], "O237": [2.23, 1.96, -0.35], "O245": [-1.02, -2.69, 0.97], "O206": [2.26, -0.58, 1.9], "In6": [-2.4, 0.92, 2.03], "O242": [2.98, -2.08, -0.35], "O85": [-2.53, -1.08, 2.67], "O241": [1.36, 2.7, 2.5], "O266": [-1.19, 2.1, 3.28], "In38": [-0.58, 3.44, 1.66], "O110": [-0.05, 4.25, -0.2], "O64": [-0.8, -3.79, -1.91], "O131": [0.01, -2.27, -3.9], "O132": [-2.82, 3.47, 1.14]}, "top, those over 0.1 Å from the start": {"H271": [0.0, 0.0, 0.0], "O224": [-0.4, 0.9, 0.78], "O266": [-1.16, 2.11, 3.18], "In38": [-0.58, 3.6, 1.78]}, "end, those over 0.1 Å from the start": {"H271": [-0.15, 0.1, 0.27], "O75": [0.69, -0.93, -0.9], "O224": [-0.36, 0.89, 0.83], "Zn56": [1.63, 1.16, 1.32], "In36": [1.1, -1.98, 0.81], "In33": [1.69, 0.7, -1.97], "O242": [3.1, -2.14, -0.32], "O266": [-1.18, 2.11, 3.16], "In38": [-0.58, 3.67, 1.84], "O110": [-0.02, 4.28, -0.06], "O132": [-2.78, 3.58, 1.21]}}, "run_times": ["r²SCAN relaxation in our DFT code (270 atoms): 64 s on 16 vCPUs (AMD EPYC).", "r²SCAN single point with a search for lower states in our DFT code, 4 runs (270 to 271 atoms): 129 to 222 s each on 16 vCPUs (AMD EPYC).", "sketches of the reaction's routes from a model of springs: 2 s on 2 vCPUs (AMD EPYC).", "searches for saddles and their ends with a learned potential, and not DFT (271 atoms): 69 s on one shared H100.", "r²SCAN single point in our DFT code, 4 runs (271 atoms): 46 to 66 s each on 16 vCPUs (AMD EPYC).", "r²SCAN relaxation of a reaction's end in our DFT code, 8 runs (271 atoms): 102 to 272 s each on 16 vCPUs (AMD EPYC).", "r²SCAN elastic band in our DFT code (271 atoms): 819 s on 16 vCPUs (AMD EPYC).", "HSE06 relaxation in our DFT code (270 atoms): 32 s on one H200.", "HSE06 single point with a search for lower states in our DFT code (270 atoms): 598 s on 32 vCPUs (AMD EPYC).", "HSE06 relaxation of a reaction's end in our DFT code (271 atoms): 17 s on one H200.", "HSE06 relaxation of a reaction's end in our DFT code (271 atoms): 22 s on one H100.", "HSE06 elastic band in our DFT code (271 atoms): 84 s on one H100.", "HSE06 single point with a search for lower states in our DFT code (271 atoms): 45 s on one H200.", "HSE06 single point with a search for lower states in our DFT code, 2 runs (271 atoms): 39 to 44 s each on one H100.", "HISS single point with a search for lower states in our DFT code, 2 runs (271 atoms): 55 to 56 s each on one H100.", "HISS single point with a search for lower states in our DFT code (270 atoms): 909 s on 32 vCPUs (Intel Xeon).", "HISS single point with a search for lower states in our DFT code (271 atoms): 60 s on one H200.", "r²SCAN displacements of hydrogen in our DFT code, 3 runs (271 atoms): 191 to 252 s each on 16 vCPUs (AMD EPYC)."]}